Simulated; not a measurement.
{"formula": "CsHg2S2Br", "space_group": "Pmmn", "property": "relaxed structure and formation energy", "method": {"name": "r²SCAN+rVV10", "program": "dft"}, "notes": ["The values with spin–orbit coupling rest on a further run, with no atom moved. All the others leave it out.", "The hull is built from a list of measured and predicted phases of these elements, in the same method. Most of those were relaxed by a learned potential and then loosely by DFT, which in a few left the potential's cell as it was.", "A label such as S1 counts that element's sites, in the structure's order.", "Our list of phases has no other structure of this formula, so none was compared.", "The gap in r²SCAN+rVV10 is typically 20 to 30% too narrow, by our tests.", "With spin–orbit coupling a gap in r²SCAN+rVV10 is usually too narrow, so it needn't be nearer the real one than the gap without."], "values": {"formation_energy_eV_per_atom": -0.768, "energy_above_hull_meV_per_atom": 80, "cohesive_energy_eV_per_atom": 2.42, "band_gap_eV": 2.88, "gap_is_direct": true, "least_direct_gap_eV": 2.88, "density_g_per_cm3": 6.11, "volume_Å3_per_atom": 30.72, "magnetic_order": "none", "formation_energy_with_spin_orbit_eV_per_atom": -0.774, "band_gap_with_spin_orbit_eV": 2.76, "least_direct_gap_with_spin_orbit_eV": 2.76, "dimensions_of_bonding": 3, "is_polar": false, "nearest_neighbours_Å": {"Hg–S": 2.34, "Cs–S": 3.4, "Hg–Br": 3.73}, "neighbours": {"Cs": "5 S (2 at 3.40, 1 at 3.84 and 2 at 3.86 Å) and 4 Br (2 at 3.80 and 2 at 3.82 Å)", "Hg": "2 S at 2.34 and 2.35 Å (178° apart), 4 Hg (1 at 3.26, 1 at 3.37 and 2 at 3.79 Å) and 3 Br (2 at 3.73 and 1 at 3.96 Å) [2 more S at 3.51 Å]", "S1": "2 Hg at 2.34 Å (92° apart) and 1 Cs at 3.84 Å", "S2": "2 Hg at 2.35 Å (88° apart) and 4 Cs (2 at 3.40 and 2 at 3.86 Å)", "Br": "6 Hg (4 at 3.73 and 2 at 3.96 Å) and 4 Cs (2 at 3.80 and 2 at 3.82 Å)"}, "lowest_mixture_of_other_formulas": [{"formula": "HgS", "space_group": "P3_221", "share_of_atoms": 0.667, "formation_energy_eV_per_atom": -0.242, "structure_is_from": "the Materials Project"}, {"formula": "CsBr", "space_group": "Pm-3m", "share_of_atoms": 0.333, "formation_energy_eV_per_atom": -2.06, "structure_is_from": "the Materials Project"}], "energy_above_that_mixture_meV_per_atom": 80}, "structure": {"origin_choice": 2, "cell": {"a": 6.088, "b": 6.627, "c": 9.136}, "sites": [["Cs", "2a", 0.25, 0.25, 0.0246], ["Hg", "4e", 0.25, 0.5039, 0.6231], ["S", "2a", 0.25, 0.25, 0.4452], ["S", "2b", 0.25, 0.75, 0.8088], ["Br", "2b", 0.25, 0.75, 0.228]], "relaxed_in": "r²SCAN+rVV10", "before_relaxation": {"source": "a calculated one from the Alexandria database", "space_group": "P2_1/m", "cell": {"a": 7.019, "b": 6.968, "c": 10.699, "beta": 97.38}, "sites": [["Cs", "2e", 0.186, 0.25, 0.1366], ["Hg", "4f", 0.2358, 0.0035, 0.6374], ["S", "2e", 0.2133, 0.25, 0.4829], ["S", "2e", 0.7042, 0.25, 0.2145], ["Br", "2e", 0.9783, 0.25, 0.8131]]}}, "notes_on_the_results": {"notes": ["DFT reaches this structure both by itself and after a learned potential has taken the relaxation's first steps. No distortion of lower symmetry was looked for, except any that an order of spins or orbitals brings, so the crystal may be unstable against one.", "The crystal's relaxation began in space group P2_1/m with 12 atoms in the primitive cell, and ended within 0.03 Å of the higher symmetry of space group Pmmn.", "Through its 2 S and 3 Br, Hg shares a face with 1 Hg, edges with 3 Hg, and corners with 8 Hg (Hg–Br–Hg 82 to 137°). That count leaves out Cs.", "The formation energy is relative to bcc Cs, solid Hg, orthorhombic S₈ and solid Br₂.", "No moments survive from a start with parallel spins.", "The band gap is direct, at Γ."], "on_the_method": {"known_error": "On compounds with a large volume per atom in our tests, it missed measured formation enthalpies by 0.06 eV per atom and volumes by 1.7% on average. Its competing phases and elements may have used any of our builds. Put on one zero, their energies agreed within 0.13 meV per atom in nine of ten, but about one magnetic run in fifty ended in another state."}}, "run_times": {"relaxation_and_ground_state": ["The learned potential PET-MAD, first guess at the structure, which DFT may not use (12 atoms): 14 s on 4 vCPUs (Intel Xeon).", "r²SCAN+rVV10 single point, 4 runs (12 atoms): from 10 s (24 k-points) to 28 s (24 k-points, spin-polarised) on 4 vCPUs (Intel Xeon), summing to 89 s.", "r²SCAN+rVV10 relaxation, 3 runs (12 atoms, 24 k-points): from 3 s (2 steps) to 20 s (11 steps) on 16 vCPUs, summing to 33 s.", "r²SCAN+rVV10 relaxation (12 atoms, 12 k-points, 11 steps): 34 s on 4 vCPUs (Intel Xeon).", "r²SCAN+rVV10 single point with band energies (12 atoms, 24 k-points, bands at 66 k-points): 15 s on 16 vCPUs (Intel Xeon).", "r²SCAN+rVV10 single point with band energies (12 atoms, 24 k-points, bands at 4 k-points): 10 s on 4 vCPUs (Intel Xeon).", "r²SCAN+rVV10+SOC single point with band energies, 2 runs (12 atoms, 24 k-points): 11 s (bands at 11 k-points) and 14 s (with a search for the band edges over many further k-points) on 16 vCPUs (Intel Xeon).", "Together these used 29 vCPU-minutes."]}}